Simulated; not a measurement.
{"formula": "Lu3Al5O12", "space_group": "Ia-3d", "property": "point defect", "of": {"defect": "Si on Al's site", "site": ["Al", "24d", 0.375, 0, 0.25]}, "method": {"name": "DD-RSH-CAM supercell at one k-point, with the atoms held where r²SCAN left them after a search in PBEsol, and corrected for its size", "program": "VASP 6.6.1, with our DFT code for the band gap and the permittivities, and pydefect 0.10.1 for the correction", "known_error": "Seventeen donors' levels were 0.19 eV from measured ones on average, but the six deeper than 0.1 eV were 0.4 off and the worst 1.7."}, "notes": ["Charges from +1 to −1 were calculated, in a supercell of 80 atoms whose images lie 10.3 Å apart. There, at one mean-value k-point, away from Γ, VASP relaxed twelve defect structures with PBEsol, and then, with r²SCAN, the best at each charge that the defect held. A relaxation stops, often at its first step in the second functional, once it is predicted to gain under 4 meV more in the first or 8 meV in the second, and that gain is counted. One that runs out of steps may have up to 50 meV left. The size correction (after Kumagai and Oba) uses a static permittivity of 11.7. Of two sites it is on the one that is lowest at a charge of +1, by 0.68 eV in PBEsol. Its other charges were started only there, and on another site its levels may differ.", "Only the nearest neighbours are listed, so longer bonds may be left out.", "The remaining notes are on the crystal's structure and ground state.", "The gap in r²SCAN is typically 20 to 30% too narrow, by our tests."], "caution": "Some of these results are doubtful; see the notes after them.", "structure": {"cell": {"a": 11.898}, "sites": [["Lu", "24c", 0.125, 0, 0.25], ["Al", "16a", 0, 0, 0], ["Al", "24d", 0.375, 0, 0.25], ["O", "96h", 0.0298, 0.0522, 0.6495]], "relaxed_in": "r²SCAN", "starting_structure": "a calculated one from the Materials Project"}, "values": {"host_band_gap_eV": 8.53, "stable_charges": [1, 0, -1], "further_charges_may_be_stable": true, "transition_levels": [{"charges": "+1/0", "above_valence_band_eV": 7.76, "below_conduction_band_eV": 0.77}, {"charges": "0/-1", "above_valence_band_eV": 7.95, "below_conduction_band_eV": 0.58}]}, "ground_state": {"method": "r²SCAN", "program": "our DFT code", "energy_above_hull_meV_per_atom": 0, "magnetic_order": "none"}, "notes_on_the_results": {"notes": ["VASP then ran DD-RSH-CAM on three of the defect's structures and on the perfect cell, with the atoms held. Those are the states that were stable in r²SCAN or might become so, and the hybrid hasn't tested any other charge. The valence-band top is the perfect cell's highest level, moved by r²SCAN's step from its k-point to the true top, and the gap of 8.5 eV is DD-RSH-CAM's by our DFT code. DD-RSH-CAM's share of exact exchange falls from 100% at short range to 29% at long range, which is the inverse of the crystal's electronic permittivity, and is half way between at 0.3 Å.", "As the Fermi level rises through the gap, the defect's charge goes from +1 to 0, then −1. (+1/0) lies 7.76 eV above the valence-band top and 0.77 eV below the conduction-band bottom. (0/−1) lies 7.95 eV above the valence-band top and 0.58 eV below the conduction-band bottom.", "Counting from the valence-band top, the study from r²SCAN's energies, in HSE06's gap of 6.6 eV, has (+1/0) at 6.01 eV. That puts (+1/0) 0.62 eV below HSE06's conduction-band bottom. That study's energy at a charge of 0 isn't plain r²SCAN's, whose self-interaction tends to spread a carrier. The trapped electron's energy is taken from its orbital, as calculated in the same structure without that carrier. Not all of that study's levels are settled.", "At a charge of +1, it has 4 O at 1.64 Å, where Al had 4 O at 1.76 Å. At a charge of 0, with one unpaired electron and 89% of the atoms' spin on three Lu, it has 4 O at 1.64 Å, where Al had 4 O at 1.76 Å. At a charge of −1, it has 3 O at 1.67 to 1.70 Å, where Al had 4 O at 1.76 Å (of which 1 O is now 2.85 Å away), and lies 0.9 Å off the site.", "With self-interaction taken out, the study in r²SCAN traps an electron 0.62 eV from the conduction-band bottom, at a charge of 0. Methods can differ by half an eV or more on such a carrier, even on one structure.", "No starting structure put a second electron into the first one's distortion, so a state with two may lie lower than any here, which would deepen its level or add one.", "The charge 0 is stable by only 0.10 eV, which is within this method's error, so it may not be stable at all. In the study in r²SCAN, the last electron at a charge of −1 is bound hardly more deeply, if at all, than one that traps itself in the perfect crystal, which gains perhaps 0.24 eV with its self-interaction avoided. So it may belong or pass to the host, and that charge may not be stable. In our tests on nine oxides of Zn, Cd or main-group metals, DD-RSH-CAM's gap was always wider than the measured one, by 0.7 eV on average. So this gap may be too wide, and levels may lie nearer one edge or both than is given."]}, "run_times": {"this_property": ["Our DFT code, r²SCAN DFPT permittivity and Born charges with their ground state (80 atoms, 3×3×3 k-mesh, further k-points of its own for the field's response): 50 s on 16 vCPUs (AMD EPYC).", "Our DFT code, RPA@r²SCAN dielectric matrix at one q-point with its ground state (80 atoms, 1 k-point, 3,513 empty bands, 100 eV screening cutoff): 4.3 min on 16 vCPUs (AMD EPYC).", "Our DFT code, DD-RSH-CAM single point (80 atoms, 2×2×2 k-mesh): 2.8 min on 16 vCPUs (AMD EPYC 9R45).", "Our DFT code, r²SCAN single point (80 atoms, 3×3×3 k-mesh): 28 s on 4 vCPUs (Intel Xeon 6975P-C).", "Our DFT code, HSE06 single point (80 atoms, 2×2×2 k-mesh): 4.0 min on 16 vCPUs (Intel Xeon).", "Our DFT code, r²SCAN single point with band energies (80 atoms, 3×3×3 k-mesh, bands at 4 k-points): 29 s on 4 vCPUs (AMD EPYC).", "Our DFT code, r²SCAN DFPT Γ-point phonons, permittivity and Born charges with their ground state (80 atoms, 3×3×3 k-mesh, further k-points of its own for the field's response): 3.8 min on 16 vCPUs (AMD EPYC).", "pydefect, finite-size charge corrections, 17 runs: 2 to 3 s each on 4 vCPUs, summing to 38 s.", "Its runs, timed or not, include those on the perfect crystal, and the semilocal search for the defect's structures."]}}